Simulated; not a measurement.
{"formula": "CaZn3O4", "space_group": "Cm", "property": "phonon spectrum", "method": {"name": "harmonic phonons by finite displacements in r²SCAN", "program": "The DFT code for the forces and phonopy 4.13 for the interpolation, with our own scripts for the force constants and sums", "known_error": "In our tests of r²SCAN on insulators without moments, the highest optical frequency at Γ, without any longitudinal shift, was typically 1.3% from the measured one (91 crystals) and the entropy at 298 K 1.2% (62), with nine in ten within about 6 and 4%, but one soft polar mode was 30% too low."}, "notes": ["The force constants are from frozen waves at 14 distinct wavevectors, on a superlattice that is at least 13 Å across.", "The LO–TO splitting is from Born charges and ε∞ found by perturbation theory with r²SCAN.", "The optical frequencies at Γ are without the shift of the longitudinal modes.", "The sums over the modes are given whether or not the crystal survives to each temperature, and leave out anharmonicity and thermal expansion.", "An instability between the calculated wavevectors could be missed, as could a weak one to a uniform strain.", "The Debye temperature is that of a Debye spectrum with the same mean frequency, and can lie far from the usual one, which rests on the sound waves.", "A negative frequency is an imaginary one.", "Wavevectors q are in the reciprocal axes of the conventional cell.", "The remaining notes are on the crystal's structure and ground state.", "The gap of an oxide of Zn, Cd, In or tetravalent Sn in r²SCAN is often half the real one."], "caution": "Some of these results are doubtful; see the notes after them.", "values": {"has_imaginary_modes": false, "highest_frequency_cm-1": 595, "optical_frequencies_at_gamma_cm-1": [89, 94, 98, 113, 121, 128, 237, 268, 299, 326, 340, 344, 406, 417, 433, 444, 461, 496, 502, 544, 548], "highest_longitudinal_frequency_at_gamma_cm-1": 591, "frequencies_at_zone_boundary_cm-1": {"q = (0, 0, 1/2)": [46, 49, 90, 94, 111, 124, 145, 149, 173, 200, 241, 254, 348, 369, 398, 400, 421, 434, 445, 496, 503, 534, 548, 595], "q = (1, 0, 0)": [54, 56, 81, 85, 89, 126, 139, 160, 180, 210, 219, 279, 330, 341, 392, 401, 436, 449, 456, 492, 496, 517, 551, 589], "q = (1, 0, 1/2)": [64, 65, 82, 87, 106, 126, 144, 148, 179, 206, 217, 264, 347, 349, 399, 411, 433, 440, 447, 497, 506, 521, 551, 591], "q = (1/2, 1/2, 1/2)": [72, 93, 112, 116, 123, 131, 140, 182, 216, 256, 266, 313, 353, 377, 394, 420, 441, 462, 472, 476, 512, 533, 536, 551], "q = (1/2, 1/2, 0)": [89, 101, 127, 134, 137, 153, 168, 188, 215, 234, 246, 303, 363, 382, 412, 424, 439, 455, 474, 485, 507, 528, 538, 553]}, "dispersion_cm-1": {"(ζ, 0, 0)": {"ζ = 0": [0, 0, 0, 89, 94, 98, 113, 121, 128, 237, 269, 299, 329, 340, 406, 410, 421, 433, 459, 496, 502, 513, 548, 591], "ζ = 1/4*": [18, 18, 47, 88, 94, 102, 109, 131, 131, 234, 266, 296, 330, 340, 404, 405, 427, 433, 459, 496, 500, 514, 548, 591], "ζ = 1/2": [34, 35, 86, 88, 93, 101, 116, 135, 151, 225, 254, 289, 330, 341, 397, 404, 434, 436, 458, 496, 497, 515, 549, 591], "ζ = 3/4*": [48, 50, 83, 88, 93, 116, 138, 143, 171, 213, 236, 282, 330, 341, 393, 402, 436, 445, 457, 493, 496, 516, 551, 590], "ζ = 1": [54, 56, 81, 85, 89, 126, 139, 160, 180, 210, 219, 279, 330, 341, 392, 401, 436, 449, 456, 492, 496, 517, 551, 589]}, "(0, ζ, 0)": {"ζ = 0": [0, 0, 0, 89, 94, 98, 114, 121, 128, 237, 268, 299, 326, 344, 378, 417, 422, 444, 461, 469, 502, 544, 548, 587], "ζ = 1/4*": [65, 69, 78, 105, 123, 140, 150, 157, 198, 230, 251, 288, 340, 356, 399, 425, 440, 459, 464, 488, 499, 531, 537, 577], "ζ = 1/2": [80, 111, 123, 125, 139, 158, 181, 189, 202, 236, 246, 304, 365, 381, 409, 426, 440, 456, 474, 485, 504, 532, 536, 553], "ζ = 3/4*": [90, 102, 111, 116, 138, 147, 157, 193, 197, 213, 216, 268, 347, 375, 398, 431, 442, 449, 456, 493, 501, 529, 556, 563], "ζ = 1": [54, 56, 81, 85, 89, 126, 139, 160, 180, 210, 219, 279, 330, 341, 392, 401, 436, 449, 456, 492, 496, 517, 551, 589]}, "(0, 0, ζ)": {"ζ = 0": [0, 0, 0, 89, 95, 98, 113, 121, 128, 238, 269, 299, 340, 344, 394, 406, 420, 433, 444, 496, 502, 533, 545, 588], "ζ = 1/8*": [-13, 13, 46, 89, 98, 106, 112, 125, 129, 234, 266, 294, 342, 347, 396, 405, 419, 433, 444, 496, 503, 533, 546, 588], "ζ = 1/4*": [4, 28, 89, 91, 100, 109, 126, 129, 137, 223, 259, 282, 345, 356, 398, 402, 419, 434, 444, 496, 503, 534, 547, 591], "ζ = 3/8*": [34, 42, 91, 97, 108, 127, 129, 141, 160, 208, 249, 264, 347, 365, 398, 400, 420, 434, 445, 496, 503, 534, 547, 594], "ζ = 1/2": [46, 49, 90, 94, 111, 124, 145, 149, 173, 200, 241, 254, 348, 369, 398, 400, 421, 434, 445, 496, 503, 534, 548, 595]}}, "density_of_states": {"bin_width_cm-1": 40, "percent_of_modes": [1, 4, 13, 13, 6, 6, 6, 2, 5, 7, 9, 10, 7, 9, 3]}, "mean_frequency_cm-1": 308, "mean_frequency_by_element_cm-1": {"Ca": 258, "Zn": 176, "O": 420}, "debye_temperature_of_the_mean_frequency_K": 591, "widest_gap_cm-1": 13, "branch_groups": [{"branches": 12, "range_cm-1": [0, 313], "kinetic_energy_percent": {"Zn": 69, "Ca": 19, "O": 12}}, {"branches": 12, "range_cm-1": [326, 595], "kinetic_energy_percent": {"O": 88}}], "zero_point_energy_meV_per_atom": 57.3, "vibrational_free_energy_meV_per_atom": {"50 K": 57, "100 K": 55, "200 K": 44, "298 K": 24, "600 K": -73, "1000 K": -258}, "vibrational_entropy_J_per_K_mol_atoms": {"50 K": 1.9, "100 K": 6.3, "200 K": 15.2, "298 K": 22.5, "600 K": 38.0, "1000 K": 50.3}, "isochoric_heat_capacity_J_per_K_mol_atoms": {"50 K": 4.0, "100 K": 9.2, "200 K": 16.5, "298 K": 20.2, "600 K": 23.6, "1000 K": 24.4}, "isochoric_specific_heat_at_298_K_J_per_g_K": 0.538, "mean_on_site_force_constant_N_per_m": {"Ca": 212, "Zn": 156, "O": 181}, "rms_displacement_along_one_axis_at_298_K_Å": null, "rms_displacement_along_one_axis_at_0_K_Å": null, "rms_displacement_by_axis_at_298_K_Å": null}, "structure": {"cell": {"a": 12.103, "b": 3.374, "c": 5.784, "beta": 117.89}, "sites": [["Ca", "2a", 0, 0, 0], ["Zn", "2a", 0.2402, 0, 0.8913], ["Zn", "2a", 0.5006, 0, 0.4877], ["Zn", "2a", 0.7557, 0, 0.4133], ["O", "2a", 0.0552, 0, 0.6887], ["O", "2a", 0.3087, 0, 0.2922], ["O", "2a", 0.5742, 0, 0.2545], ["O", "2a", 0.7935, 0, 0.7895]], "relaxed_in": "r²SCAN", "starting_structure": "a calculated one from the Alexandria database"}, "ground_state": {"method": "r²SCAN", "program": "dft", "energy_above_hull_meV_per_atom": 100, "magnetic_order": "none"}, "notes_on_the_results": {"notes": ["No mode is imaginary at the wavevectors that were calculated. Between them the interpolation dips to 14i cm⁻¹ in a few modes, which is probably its own error. Calculated directly at q = (0, 0, 1/6), where it gave 14i, the lowest mode is 20 cm⁻¹.", "The zone's boundary is listed only where a wave doubles the cell. The softest mode there has 66% of its kinetic energy on Zn, 21% on O and 14% on Ca, and moves the atoms mostly along a.", "The displacements are unsettled and may be far off, and the sums at 50 to 200 K are less sure than the rest, since they rest on the longest waves, which the interpolation makes too soft.", "The dispersion's lines are in the reciprocal axes of the conventional cell, and run from Γ up to the wave that doubles the primitive cell. A point with * is interpolated, which is least sure for the lowest branches, and can make a real mode imaginary. At ζ = 0 the longitudinal modes have their shift for that direction. Here the interpolation may well make the lowest modes too soft.", "The remaining notes are on the crystal's structure and ground state.", "Learned potentials relaxed some other structures of this formula and put them higher, and DFT didn't calculate them, so one may still be lower."]}, "run_times": {"this_property": ["r²SCAN single point, 33 runs (8 atoms, 256 k-points): 19 to 30 s each on 4 vCPUs (AMD EPYC), summing to 12 min.", "r²SCAN single point, 48 runs (16 atoms, 128 k-points): 8 to 17 s each on 16 vCPUs (AMD EPYC), summing to 10 min.", "r²SCAN single point, 218 runs: from 6 s (16 atoms, 128 k-points) to 71 s (48 atoms, 45 k-points) on 16 vCPUs, summing to 98 min.", "r²SCAN single point (8 atoms, 270 k-points): 20 s on 4 vCPUs (AMD EPYC).", "r²SCAN DFPT permittivity and Born charges with their ground state (8 atoms, 135 k-points, further k-points of its own for the field's response): 22 s on 16 vCPUs (AMD EPYC).", "phonopy, phonon spectrum and thermal properties from given force constants (8 atoms): 3 s on 4 vCPUs (Intel Xeon).", "phonopy, phonon density of states from given force constants (8 atoms): 2 s on 4 vCPUs (Intel Xeon).", "phonopy, phonon dispersion from given force constants (8 atoms): 1 s on 4 vCPUs (Intel Xeon).", "Together these used 30 vCPU-hours."]}}